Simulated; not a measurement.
{"formula": "MgPdF6", "space_group": "P-31c", "property": "effective masses", "method": {"name": "r²SCAN without spin–orbit coupling or phonons, as the bare bands' conductivity masses, averaged over each edge's carriers at 300 K", "program": "The DFT code and BoltzTraP2 26.3.1"}, "notes": ["A carrier's mass is the harmonic mean over directions.", "The distance to the next band is the least at one k-point, among the states within 0.1 eV of the edge.", "The remaining notes are on the crystal's structure and ground state.", "In our tests on compounds of Rh, Ir, Pd, Pt or Au with oxygen or a halogen, the gap in r²SCAN was typically 30 to 50% narrower than HSE06's, which may itself be too wide."], "caution": "Some of these results are doubtful; see the notes after them.", "structure": {"cell": {"a": 4.864, "c": 9.17}, "sites": [["Mg", "2c", "1/3", "2/3", 0.25], ["Pd", "2b", 0, 0, 0], ["F", "12i", 0.0121, 0.3259, 0.1217]], "relaxed_in": "r²SCAN", "starting_structure": "a calculated one from the Alexandria database"}, "values": {"electron_mass_mₑ": 3.7, "electron_masses_by_direction_mₑ": {"in the ab plane": 5.0, "along c": 2.4}, "electron_density_of_states_mass_mₑ": 11, "effective_density_of_conduction_states_at_300_K_per_cm3": 8.7e+20, "conduction_bottom_at": "M", "distance_to_the_next_conduction_band_eV": 0.0, "hole_mass_mₑ": 4.9, "hole_masses_by_direction_mₑ": {"in the ab plane": 12, "along c": 2.3}, "hole_density_of_states_mass_mₑ": 13, "effective_density_of_valence_states_at_300_K_per_cm3": 1.2e+21, "valence_top_at": "M", "distance_to_the_next_valence_band_eV": 0.06}, "ground_state": {"method": "r²SCAN", "program": "dft", "energy_above_hull_meV_per_atom": 8, "magnetic_order": "none"}, "notes_on_the_results": {"notes": ["The gap of these bands, 2.32 eV, is well under HSE06's with spin–orbit coupling, 4.09, so their edges may be other states than the real ones, or have other shapes.", "The remaining notes are on the crystal's structure and ground state.", "The crystal lies 8 meV per atom above another structure of this formula, a measured one (COD 1537398) in space group R-3."], "on_the_method": {"known_error": "We have no test on bands as narrow as its electrons' and holes', whose masses depend strongly on the functional, and whose real carriers often hop as small polarons."}}, "run_times": {"this_property": ["r²SCAN single point with band energies (16 atoms, 75 k-points, bands at 44 k-points): 13 s on 4 vCPUs (AMD EPYC).", "r²SCAN single point with band energies, 4 runs (16 atoms, 75 k-points): from 9 s (bands at 258 k-points) to 13 s (bands at 320 k-points) on 16 vCPUs (AMD EPYC), summing to 47 s.", "BoltzTraP2, band interpolation and Boltzmann transport (16 atoms, 10 bands, 526 irreducible k-points): 9 s on 4 vCPUs (AMD EPYC).", "Together these used 14 vCPU-minutes."]}}